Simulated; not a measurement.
{"formula": "PdV3O9", "space_group": "C2/c", "property": "band gap and magnetic moments under pressure", "method": {"name": "r²SCAN, from cells of slightly less and more volume with the shape and atoms relaxed, at 0 K", "program": "dft", "known_error": "In our tests of r²SCAN on nine mostly stiff crystals without moments, the gap's dE/d ln V was on average 1.0 eV from the measured one and its dE/dP 7 meV per GPa, though a soft crystal's error per GPa can be many times that, and those tests say nothing of a magnet's slopes."}, "notes": ["The remaining notes are on the crystal's structure and ground state.", "r²SCAN can choose the wrong magnetic order, or give one to a crystal that really has none."], "caution": "The crystal's structure or ground state is in some doubt; see the notes after the results.", "values": {"gap_slope_with_pressure_meV_per_GPa": -88.4, "gap_slope_with_log_volume_eV": 2.96, "least_direct_gap_slope_with_log_volume_eV": 2.96, "log_moment_slope_with_log_volume": 0.17, "hydrostatic_bulk_modulus_GPa": 33.5}, "structure": {"cell": {"a": 13.896, "b": 7.063, "c": 9.958, "beta": 125.1}, "sites": [["Pd", "4c", 0.25, 0.25, 0], ["V", "4e", 0, 0.4849, 0.25], ["V", "8f", 0.1191, 0.1125, 0.1762], ["O", "4a", 0, 0, 0], ["O", "8f", 0.0705, 0.34, 0.1895], ["O", "8f", 0.0981, 0.3818, 0.9106], ["O", "8f", 0.1572, 0.0107, 0.8387], ["O", "8f", 0.238, 0.1303, 0.1708]], "relaxed_in": "r²SCAN", "starting_structure": "a calculated one from the Alexandria database"}, "ground_state": {"method": "r²SCAN", "program": "dft", "energy_above_hull_meV_per_atom": 41, "band_gap_eV": 0.51, "magnetic_order": "antiferromagnetic"}, "notes_on_the_results": {"notes": ["With 2% less and more volume (steps of 0.02 in ln V), and the shape and atoms relaxed, in the same magnetic order, the pressure changes by +0.68 and −0.66 GPa, which is a bulk modulus of 33.5 GPa. Each 1% of volume changes a by 0.33%, b by 0.11% and c by 0.52%, and the angles too.", "The r²SCAN gap changes by −57 meV when squeezed and by +61 meV when stretched, so dE/d ln V is 2.96 eV and dE/dP is −88.4 meV per GPa.", "The gap stays direct, so the least direct gap has nearly the same slope.", "The integral of the spin density's size, which is 0.08 μB per atom, changes by −0.37% when squeezed and by +0.31% when stretched, so d ln m/d ln V is 0.17.", "The remaining notes are on the crystal's structure and ground state.", "Without a U, the gap in r²SCAN of a compound with moments on an open d shell can be several times too narrow."]}, "run_times": {"this_property": ["r²SCAN relaxation in a fixed cell, 9 runs (52 atoms, 54 k-points, spin-polarised): from 1.8 min (2 steps) to 4.6 min (6 steps) on 16 vCPUs (AMD EPYC), summing to 28 min.", "r²SCAN single point with band energies, 3 runs (52 atoms, 54 k-points, bands at 22 k-points, spin-polarised): 69 to 93 s each on 16 vCPUs (AMD EPYC), summing to 3.9 min.", "Together these used 8.6 vCPU-hours."]}}